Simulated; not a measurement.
{"material": "amorphous SiO₂/largely crystalline HfO₂ with an oxide layer of Y, at 10.9×10¹⁴ cations/cm²", "family": "thinner and thicker dipole layers between amorphous silica and largely crystalline hafnia", "design": {"dopant": "Y", "codopant": null, "share": 50, "cations": 12}, "added_cations_1e14_per_cm2": {"Y": 10.88}, "method": "Learned potentials made this structure. NEP89 quenched the two films, and PET-MAD relaxed them, and then, with every mass set to 25 u, melted the middle of the stack at 5000 K, held it at 3200 K for 4.5 ps, cooled it to 1400 K in 9 ps and then to 100 K, and relaxed it. r²SCAN at 500 eV (PAW, Γ point, dipole correction) then relaxed it for up to 12 steps, towards 0.12 eV/Å. Atoms tagged 0 stayed where the potentials put them, and those tagged 2 moved as one body. The undoped stacks' and crystalline oxides' values were calculated beforehand in the DFT code, with the same PAW files. A threshold shift is the vacuum step of a blank, which is the same stack with a layer of HfO₂, less this stack's. The blank's layer has as many cations as this one. What HSE06 adds to the blank is taken from a blank with eight. No cell was tested for whether bonds still join the silica to the hafnia.", "check_against_measurements": "At this dose the method failed its check. With La, Al and Y, mean shifts from the blank were 0.37 V off, where predicting no shift gives 0.29, though the three came out in the measured order. From the stack with no layer, which wasn't the check's zero, they were 0.20 V off. The measured values were interpolated or scaled from other doses, and the other elements and quantities are unchecked at this one. Measured with Y alone, in other stacks: −0.14 V for 0.1 nm of its oxide, and −0.22 V for 0.7 nm (Zheng et al., IEEE Transactions on Electron Devices, 2022).", "limits": "There is no silicon channel, gate metal or fixed charge, and the layer was put at the interface by hand. The potentials have no explicit long-range electrostatics. PET-MAD's energies favour large dipoles more than r²SCAN's do, so it probably exaggerates differences between layers. The slab's free faces can set its gap. The melt's height is fixed by an assumed volume for each oxide, which the added thickness mostly repeats.", "note": "This is one small glass. Its step scatters from glass to glass by 0.6 to 1.2 V, depending on the layer, so only the mean of many is a prediction. A state's shares are as the DFT code divides it among the atoms, and another division would give other shares.", "zero_of_the_shifts": "The blank only adds HfO₂ to HfO₂, which should shift nothing, yet its vacuum step lies 0.41 ± 0.05 V from that of the stack with no layer, for an unknown cause. So the zero of these shifts is unsure by about that much, and those from the blank were mostly more negative than the measured ones.", "threshold_shift_of_all_cells_V": {"mean": -0.667, "standard_error": 0.079, "cells": 128, "mean_from_the_stack_with_no_layer": -0.257}, "r2SCAN": {"vacuum_step_hafnia_less_silica_eV": 0.542, "slab_gap_eV": 4.298, "highest_filled_state_shares": {"Si": 0.0, "O": 0.96, "Hf": 0.02, "Y": 0.02}, "lowest_empty_state_shares": {"Si": 0.01, "O": 0.47, "Hf": 0.44, "Y": 0.08}, "threshold_shift_V": -1.281, "largest_force_left_eV_per_angstrom": 0.118, "dopants": {"Y": {"effective_coordination_number": 5.75, "oxygen_bond_angstrom": 2.295, "share_of_its_oxygens_on_Si": 0.3, "share_of_its_oxygens_on_Hf": 0.65}}, "Si_O_Si_bridges": 44, "oxygens_on_one_Si": 9, "O_O_bonds": 0}, "structure_from_the_learned_potentials": {"cell_angstrom": [10.5, 10.5, 32.0], "elements": "Si O O Si Si Si Si O O Si Si O Si O O O O O O Si O O Si O O O O Si O Si O Si O O O O O O Si O O O Si O Si O Si Si O Si O Si Si O O Si O O O O O O O Si O Si O O O O O O O O O O Hf O O O O O O Hf Hf O Hf Hf Hf Hf O Hf O O Hf Hf Hf O O O O O O Hf Hf O O O O O O O Hf O O Hf O O O O O Hf O Hf O O O O O O O Hf O Hf O Hf Hf O O O Hf O Hf Hf O O O O Y Y O Y O O Y Y O Y Y O O Y O Y O O Y Y O O Y O O O", "tags": "111001111100101010001101100110101000101010111000011100101001101101110101111211211211111112111211211121221121112122111221211122121221121121112211111111111111111111111111111111", "positions_angstrom": [[9.579, 1.087, 13.982], [4.986, 4.772, 10.704], [3.178, 7.912, 11.494], [3.596, 3.694, 6.866], [5.059, 10.08, 8.686], [8.753, 4.671, 12.126], [2.504, 6.603, 12.195], [7.768, 0.939, 11.176], [0.188, 2.34, 13.921], [3.383, 10.058, 13.824], [6.963, 6.134, 8.454], [6.933, 4.547, 8.744], [8.925, 10.294, 11.243], [4.485, 0.013, 5.476], [5.993, 4.738, 13.278], [4.47, 0.942, 7.99], [8.294, 8.79, 11.32], [0.477, 1.61, 8.133], [4.698, 9.013, 7.538], [1.615, 8.083, 7.325], [3.871, 5.901, 12.773], [10.29, 5.897, 9.571], [4.222, 6.594, 6.819], [10.347, 4.516, 11.691], [7.996, 3.55, 11.214], [10.227, 4.294, 7.476], [6.672, 10.283, 8.853], [4.553, 8.752, 11.501], [3.852, 3.301, 12.753], [5.058, 1.201, 6.473], [0.174, 2.861, 16.381], [3.952, 9.093, 6.075], [9.937, 10.448, 9.983], [4.401, 7.62, 5.538], [2.312, 8.982, 6.116], [0.42, 6.954, 7.253], [1.39, 6.574, 13.349], [8.428, 6.353, 7.751], [5.416, 3.917, 9.377], [5.656, 6.439, 7.562], [9.643, 0.049, 12.701], [4.059, 3.789, 8.414], [3.646, 2.51, 14.175], [2.945, 1.113, 13.756], [7.461, 2.296, 10.347], [4.502, 2.638, 6.022], [7.608, 0.792, 7.954], [0.862, 3.185, 7.95], [8.03, 2.126, 8.825], [7.361, 7.469, 11.205], [1.818, 7.261, 18.901], [0.776, 4.908, 10.398], [9.959, 5.845, 7.992], [2.048, 3.235, 6.85], [4.572, 9.812, 12.716], [10.395, 0.1, 8.387], [6.946, 7.153, 9.691], [1.39, 3.783, 9.377], [3.802, 5.15, 6.218], [4.572, 9.564, 10.115], [5.064, 2.293, 14.942], [8.996, 0.065, 7.525], [2.337, 3.142, 15.018], [4.726, 4.582, 12.301], [0.916, 9.347, 8.126], [1.044, 1.82, 15.381], [5.867, 2.499, 10.05], [5.873, 7.794, 11.876], [6.688, 1.162, 6.638], [2.06, 5.673, 10.954], [2.917, 7.122, 7.734], [8.119, 6.178, 11.848], [3.999, 0.04, 22.63], [1.406, 3.827, 22.099], [9.198, 10.411, 21.872], [6.851, 0.316, 26.524], [8.098, 7.163, 15.951], [0.809, 9.146, 21.581], [8.781, 6.093, 24.884], [9.024, 5.037, 21.694], [9.761, 7.833, 19.171], [10.045, 4.052, 24.143], [7.912, 1.586, 19.788], [0.348, 0.523, 20.588], [3.189, 6.378, 17.31], [6.246, 3.805, 19.878], [3.58, 0.927, 20.924], [5.166, 7.131, 21.925], [0.327, 2.45, 23.268], [5.379, 5.893, 25.394], [9.269, 7.637, 22.782], [5.651, 2.368, 23.61], [10.123, 0.173, 18.746], [3.692, 9.484, 25.352], [7.186, 0.032, 21.6], [10.451, 5.968, 23.422], [7.718, 7.671, 24.178], [4.149, 2.747, 22.041], [8.911, 5.956, 17.442], [2.303, 10.391, 19.746], [6.763, 4.894, 26.368], [5.049, 0.033, 17.581], [0.483, 7.594, 24.648], [5.611, 9.935, 25.334], [2.038, 7.777, 20.829], [6.726, 8.534, 22.408], [7.525, 2.759, 24.434], [6.181, 6.274, 23.563], [7.155, 8.002, 17.61], [6.408, 6.636, 20.298], [2.103, 2.556, 24.269], [3.348, 7.721, 22.84], [2.855, 0.628, 24.096], [6.177, 7.964, 25.504], [9.568, 8.56, 16.589], [0.388, 4.261, 20.469], [6.846, 2.082, 22.01], [6.496, 0.348, 23.716], [4.737, 4.18, 24.37], [7.606, 9.242, 19.988], [3.625, 6.624, 25.896], [3.037, 4.208, 23.258], [4.066, 5.354, 21.756], [0.201, 6.995, 17.572], [8.66, 9.35, 24.795], [10.004, 0.884, 24.239], [1.654, 1.123, 22.137], [9.016, 2.48, 26.473], [0.758, 6.288, 21.378], [1.952, 5.719, 23.861], [4.572, 1.37, 24.92], [7.99, 3.337, 20.916], [3.767, 5.997, 15.528], [8.293, 1.009, 25.354], [2.227, 4.55, 19.563], [10.302, 9.374, 23.508], [8.417, 4.136, 25.569], [9.054, 4.07, 19.29], [9.861, 2.47, 21.456], [0.699, 2.464, 19.313], [2.575, 7.752, 24.652], [1.57, 9.683, 24.4], [4.208, 4.226, 20.08], [8.672, 9.4, 18.239], [1.666, 8.04, 16.437], [7.185, 3.165, 17.172], [8.781, 4.358, 13.706], [4.051, 8.022, 20.461], [6.219, 10.351, 15.655], [8.509, 7.204, 20.797], [3.876, 2.359, 19.282], [5.589, 8.697, 19.046], [1.333, 5.305, 16.96], [2.056, 1.161, 16.53], [0.47, 4.774, 14.63], [9.222, 2.177, 17.984], [6.852, 8.36, 14.847], [7.016, 3.499, 14.915], [5.333, 6.712, 14.395], [4.095, 9.713, 15.233], [7.699, 0.42, 17.283], [6.954, 5.148, 18.133], [6.741, 5.638, 15.788], [0.523, 8.463, 14.643], [0.062, 0.355, 15.127], [8.076, 1.434, 14.46], [2.072, 3.154, 17.778], [6.04, 1.693, 18.592], [4.519, 5.12, 18.272], [5.434, 0.235, 20.35], [2.924, 9.786, 17.298], [2.096, 9.217, 13.522], [4.208, 8.011, 17.564], [9.856, 6.594, 15.045]]}, "structure_after_r2SCAN": {"cell_angstrom": [10.5, 10.5, 32.0], "elements": "Si O O Si Si Si Si O O Si Si O Si O O O O O O Si O O Si O O O O Si O Si O Si O O O O O O Si O O O Si O Si O Si Si O Si O Si Si O O Si O O O O O O O Si O Si O O O O O O O O O O Hf O O O O O O Hf Hf O Hf Hf Hf Hf O Hf O O Hf Hf Hf O O O O O O Hf Hf O O O O O O O Hf O O Hf O O O O O Hf O Hf O O O O O O O Hf O Hf O Hf Hf O O O Hf O Hf Hf O O O O Y Y O Y O O Y Y O Y Y O O Y O Y O O Y Y O O Y O O O", "tags": "111001111100101010001101100110101000101010111000011100101001101101110101111211211211111112111211211121221121112122111221211122121221121121112211111111111111111111111111111111", "positions_angstrom": [[9.662, 1.192, 13.914], [5.025, 4.862, 10.641], [3.226, 7.955, 11.452], [3.596, 3.694, 6.866], [5.059, 10.08, 8.686], [8.805, 4.716, 12.103], [2.556, 6.644, 12.139], [7.778, 0.958, 11.167], [0.281, 2.422, 13.784], [3.46, 10.16, 13.764], [6.963, 6.134, 8.454], [6.933, 4.547, 8.744], [8.943, 10.321, 11.241], [4.485, 0.013, 5.476], [6.075, 4.842, 13.196], [4.47, 0.942, 7.99], [8.324, 8.818, 11.288], [0.477, 1.61, 8.133], [4.698, 9.013, 7.538], [1.615, 8.083, 7.325], [3.915, 5.949, 12.726], [10.316, 5.914, 9.555], [4.222, 6.594, 6.819], [10.394, 4.558, 11.667], [8.051, 3.58, 11.188], [10.227, 4.294, 7.476], [6.672, 10.283, 8.853], [4.595, 8.794, 11.486], [3.961, 3.349, 12.628], [5.058, 1.201, 6.473], [0.281, 3.026, 16.229], [3.952, 9.093, 6.075], [9.949, 10.469, 9.974], [4.401, 7.62, 5.538], [2.312, 8.982, 6.116], [0.42, 6.954, 7.253], [1.438, 6.658, 13.273], [8.428, 6.353, 7.751], [5.424, 3.933, 9.372], [5.656, 6.439, 7.562], [9.692, 0.086, 12.672], [4.059, 3.789, 8.414], [3.727, 2.608, 14.071], [3.019, 1.214, 13.656], [7.476, 2.323, 10.352], [4.502, 2.638, 6.022], [7.608, 0.792, 7.954], [0.862, 3.185, 7.95], [8.03, 2.126, 8.825], [7.394, 7.497, 11.178], [1.935, 7.465, 18.766], [0.816, 4.938, 10.384], [9.959, 5.845, 7.992], [2.048, 3.235, 6.85], [4.657, 9.872, 12.673], [10.395, 0.1, 8.387], [6.963, 7.178, 9.665], [1.39, 3.783, 9.377], [3.802, 5.15, 6.218], [4.561, 9.605, 10.103], [5.132, 2.402, 14.856], [8.996, 0.065, 7.525], [2.423, 3.278, 14.871], [4.8, 4.667, 12.243], [0.916, 9.347, 8.126], [1.148, 1.957, 15.253], [5.878, 2.529, 10.066], [5.91, 7.824, 11.841], [6.688, 1.162, 6.638], [2.108, 5.723, 10.884], [2.917, 7.122, 7.734], [8.176, 6.217, 11.796], [4.143, 0.226, 22.474], [1.542, 4.014, 21.95], [9.337, 10.587, 21.708], [6.996, 0.488, 26.372], [8.175, 7.317, 15.824], [0.972, 9.329, 21.443], [8.926, 6.265, 24.732], [9.169, 5.224, 21.536], [9.869, 8.027, 19.041], [10.19, 4.224, 23.99], [8.05, 1.772, 19.656], [0.471, 0.705, 20.436], [3.295, 6.526, 17.243], [6.368, 3.962, 19.755], [3.703, 1.112, 20.773], [5.306, 7.294, 21.769], [0.47, 2.626, 23.119], [5.524, 6.065, 25.241], [9.415, 7.812, 22.638], [5.789, 2.549, 23.466], [10.23, 0.354, 18.604], [3.837, 9.656, 25.2], [7.317, 0.22, 21.456], [10.591, 6.139, 23.282], [7.863, 7.843, 24.026], [4.287, 2.926, 21.876], [9.006, 6.154, 17.332], [2.433, 10.578, 19.574], [6.908, 5.066, 26.215], [5.137, 0.185, 17.488], [0.628, 7.766, 24.496], [5.756, 10.107, 25.181], [2.18, 7.951, 20.705], [6.877, 8.701, 22.231], [7.67, 2.931, 24.282], [6.313, 6.454, 23.405], [7.248, 8.226, 17.442], [6.534, 6.807, 20.133], [2.248, 2.728, 24.116], [3.498, 7.896, 22.691], [3.0, 0.8, 23.944], [6.322, 8.136, 25.352], [9.663, 8.713, 16.445], [0.522, 4.449, 20.328], [6.992, 2.271, 21.876], [6.642, 0.52, 23.564], [4.882, 4.352, 24.218], [7.721, 9.436, 19.829], [3.77, 6.796, 25.744], [3.173, 4.38, 23.117], [4.199, 5.53, 21.608], [0.307, 7.173, 17.454], [8.805, 9.522, 24.643], [10.149, 1.056, 24.087], [1.798, 1.328, 21.948], [9.161, 2.652, 26.321], [0.913, 6.465, 21.235], [2.097, 5.891, 23.709], [4.717, 1.542, 24.768], [8.13, 3.516, 20.775], [3.821, 6.1, 15.45], [8.438, 1.181, 25.202], [2.364, 4.749, 19.396], [10.449, 9.548, 23.371], [8.562, 4.308, 25.417], [9.175, 4.234, 19.144], [9.997, 2.649, 21.308], [0.824, 2.646, 19.158], [2.72, 7.924, 24.499], [1.715, 9.855, 24.248], [4.341, 4.387, 19.944], [8.784, 9.58, 18.09], [1.746, 8.197, 16.304], [7.309, 3.328, 17.062], [8.848, 4.433, 13.679], [4.184, 8.195, 20.31], [6.3, 10.439, 15.577], [8.612, 7.423, 20.663], [3.989, 2.536, 19.122], [5.697, 8.886, 18.902], [1.41, 5.46, 16.842], [2.163, 1.325, 16.409], [0.545, 4.914, 14.617], [9.332, 2.348, 17.847], [6.919, 8.476, 14.698], [7.082, 3.607, 14.856], [5.392, 6.816, 14.346], [4.163, 9.849, 15.173], [7.796, 0.603, 17.162], [7.077, 5.32, 18.037], [6.83, 5.776, 15.69], [0.578, 8.587, 14.525], [0.153, 0.492, 15.065], [8.164, 1.556, 14.374], [2.199, 3.303, 17.648], [6.165, 1.854, 18.465], [4.674, 5.3, 18.152], [5.573, 0.44, 20.222], [2.997, 9.935, 17.228], [2.182, 9.319, 13.439], [4.312, 8.161, 17.424], [9.909, 6.73, 14.911]]}, "run_times": ["melt and quench of 2 cells with the learned potential PET-MAD, 64 runs (174 atoms): 2,222 to 5,512 s each on 4 vCPUs (AMD EPYC, Intel Xeon).", "r²SCAN relaxation, 128 runs (174 atoms): 111 to 937 s each on 16 vCPUs (AMD EPYC, Intel Xeon).", "HSE06 single point, 4 runs (174 atoms): 446 to 554 s each on 16 vCPUs (AMD EPYC)."]}